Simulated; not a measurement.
{"formula": "Cs2Li2B2P4O15", "space_group": "P-1", "property": "relaxed structure and formation energy", "method": {"name": "r²SCAN", "program": "dft", "known_error": "On oxides and halides in our tests, it missed measured formation enthalpies by 0.07 eV per atom and volumes by 1% on average. Its competing phases and elements may have used any of our builds. Put on one zero, their energies agreed within 0.13 meV per atom in nine of ten, but about one magnetic run in fifty ended in another state."}, "notes": ["The hull is built from a list of measured and predicted phases of these elements, in the same method. Most of those were relaxed by a learned potential and then loosely by DFT, which in a few left the potential's cell as it was.", "A label such as Cs1 counts that element's sites, in the structure's order.", "Our list of phases has no other structure of this formula, so none was compared.", "The gap in r²SCAN is typically 20 to 30% too narrow, by our tests."], "structure": {"cell": {"a": 7.074, "b": 7.817, "c": 13.988, "alpha": 86.57, "beta": 76.32, "gamma": 66.51}, "sites": [["Cs", "2i", 0.1004, 0.2404, 0.3483], ["Cs", "2i", 0.2816, 0.8159, 0.8638], ["Li", "2i", 0.2189, 0.2234, 0.0103], ["Li", "2i", 0.2854, 0.2553, 0.7773], ["B", "2i", 0.1366, 0.7192, 0.2835], ["B", "2i", 0.4616, 0.7554, 0.5094], ["P", "2i", 0.1672, 0.5791, 0.1065], ["P", "2i", 0.2642, 0.1109, 0.5963], ["P", "2i", 0.3477, 0.8419, 0.1271], ["P", "2i", 0.4864, 0.5253, 0.3566], ["O", "2i", 0.0328, 0.6764, 0.0367], ["O", "2i", 0.0192, 0.1944, 0.6264], ["O", "2i", 0.0386, 0.6665, 0.2147], ["O", "2i", 0.215, 0.9953, 0.0728], ["O", "2i", 0.2294, 0.8522, 0.2391], ["O", "2i", 0.2559, 0.371, 0.1065], ["O", "2i", 0.2998, 0.5465, 0.3094], ["O", "2i", 0.3135, 0.9516, 0.5207], ["O", "2i", 0.3188, 0.2643, 0.5324], ["O", "2i", 0.3295, 0.4595, 0.7153], ["O", "2i", 0.3659, 0.642, 0.0895], ["O", "2i", 0.3704, 0.0544, 0.6798], ["O", "2i", 0.3873, 0.6653, 0.4461], ["O", "2i", 0.4303, 0.1745, 0.8816], ["O", "2i", 0.4457, 0.6771, 0.6067]], "relaxed_in": "r²SCAN", "before_relaxation": {"source": "a calculated one from the Materials Project", "space_group": "P-1", "cell": {"a": 7.274, "b": 7.98, "c": 14.274, "alpha": 86.04, "beta": 75.64, "gamma": 66.2}, "sites": [["Cs", "2i", 0.0989, 0.2404, 0.3507], ["Cs", "2i", 0.2824, 0.8117, 0.8658], ["Li", "2i", 0.2217, 0.2271, 0.0088], ["Li", "2i", 0.2888, 0.2581, 0.7764], ["B", "2i", 0.1359, 0.7169, 0.2864], ["B", "2i", 0.4635, 0.757, 0.5096], ["P", "2i", 0.1649, 0.5811, 0.11], ["P", "2i", 0.2641, 0.1086, 0.5982], ["P", "2i", 0.34, 0.8425, 0.1293], ["P", "2i", 0.4826, 0.5302, 0.3597], ["O", "2i", 0.0216, 0.6828, 0.0463], ["O", "2i", 0.0227, 0.1983, 0.6254], ["O", "2i", 0.0466, 0.6552, 0.2198], ["O", "2i", 0.2113, 0.9983, 0.0765], ["O", "2i", 0.2211, 0.8515, 0.2405], ["O", "2i", 0.2584, 0.3747, 0.1042], ["O", "2i", 0.2965, 0.5522, 0.316], ["O", "2i", 0.3099, 0.9484, 0.5267], ["O", "2i", 0.3235, 0.2552, 0.5322], ["O", "2i", 0.3338, 0.4614, 0.7137], ["O", "2i", 0.3572, 0.6472, 0.0895], ["O", "2i", 0.3632, 0.0551, 0.6825], ["O", "2i", 0.3891, 0.6742, 0.4455], ["O", "2i", 0.4402, 0.1787, 0.8793], ["O", "2i", 0.4562, 0.6686, 0.6028]]}}, "values": {"formation_energy_eV_per_atom": -2.525, "energy_above_hull_meV_per_atom": 0, "cohesive_energy_eV_per_atom": 5.45, "band_gap_eV": 6.26, "gap_is_direct": false, "least_direct_gap_eV": 6.32, "density_g_per_cm3": 3.21, "volume_Å3_per_atom": 13.77, "magnetic_order": "none", "dimensions_of_bonding": 3, "is_polar": false, "nearest_neighbours_Å": {"B–O": 1.45, "P–O": 1.49, "Li–O": 1.87, "Cs–O": 3.06}, "neighbours": {"Cs1": "15 O at 3.17 to 3.98 Å [2 more O at 4.16 to 4.17 Å]", "Cs2": "11 O at 3.06 to 3.66 Å and 3 Li (1 at 3.58, 1 at 3.69 and 1 at 3.71 Å) [1 more O at 3.85 Å]", "Li1 and Li2": "4 O at 1.87 to 2.10 Å [LiO₄, with angles of 93 to 128°]", "B1 and B2": "4 O at 1.45 to 1.48 Å", "P1, P2, P3 and P4": "4 O at 1.49 to 1.63 Å", "O1": "1 P at 1.49 Å, 1 Li at 1.90 Å and 1 Cs at 3.06 Å", "O2": "1 B at 1.45 Å and 1 P at 1.55 Å (B–O–P 134°)", "O3": "1 B at 1.47 Å, 1 P at 1.60 Å (B–O–P 122°) and 1 Li at 2.10 Å", "O4, O10 and O12": "1 P at 1.49 Å, 1 Li at 1.87 to 1.95 Å and 2 Cs at 3.14 to 3.47 Å", "O5 and O8": "1 B at 1.46 to 1.47 Å, 1 P at 1.56 to 1.58 Å (B–O–P 124 to 133°) and 1 Cs at 3.17 to 3.40 Å", "O6": "1 P at 1.49 Å, 1 Li at 1.95 Å and 2 Cs at 3.13 and 3.52 Å", "O7 and O9": "1 B at 1.47 to 1.48 Å, 1 P at 1.56 to 1.57 Å (B–O–P 122 to 129°) and 2 Cs (1 at 3.19 to 3.35 and 1 at 3.66 to 3.98 Å)", "O11": "2 P at 1.62 and 1.63 Å (124° apart) and 2 Cs at 3.45 and 3.58 Å", "O13": "1 B at 1.47 Å, 1 P at 1.55 Å (B–O–P 137°) and 1 Cs at 3.78 Å", "O14": "1 P at 1.50 Å, 2 Li at 1.91 and 1.99 Å and 1 Cs at 3.40 Å", "O15": "1 B at 1.46 Å, 1 P at 1.55 Å (B–O–P 134°) and 2 Cs at 3.56 and 3.60 Å"}, "shortest_distances_of_other_pairs_Å": {"Li–Li": 3.19, "Cs–P": 3.8, "Cs–B": 3.89}, "lowest_mixture_of_other_formulas": [{"formula": "BPO4", "space_group": "I-4", "share_of_atoms": 0.32, "formation_energy_eV_per_atom": -2.48, "structure_is_from": "the Materials Project"}, {"formula": "CsPO3", "space_group": "P2_1/c", "share_of_atoms": 0.267, "formation_energy_eV_per_atom": -2.452, "structure_is_from": "the Materials Project"}, {"formula": "Li3PO4", "space_group": "Pmn2_1", "share_of_atoms": 0.213, "formation_energy_eV_per_atom": -2.588, "structure_is_from": "the Materials Project"}, {"formula": "Cs2B2P2O9", "space_group": "P-1", "share_of_atoms": 0.2, "formation_energy_eV_per_atom": -2.508, "structure_is_from": "OQMD"}], "energy_above_that_mixture_meV_per_atom": -24}, "measured": ["Measured on Li2Cs2B2P4O15 (triclinic): density 3.223 g/cm³ (single crystal, X-ray density)."], "notes_on_the_results": {"notes": ["DFT reaches this structure both by itself and after a learned potential has taken the relaxation's first steps. No distortion of lower symmetry was looked for, except any that an order of spins or orbitals brings, so the crystal may be unstable against one.", "Through its 4 O, Li1 shares corners with 1 Li (Li–O–Li 109°) and 4 P. Through its 4 O, Li2 shares corners with 1 Li (Li–O–Li 109°), 1 B and 4 P. Through its 4 O, B1 shares corners with 1 Li and 4 P. Through its 4 O, B2 shares corners with 4 P. Through their 4 O, P1 and P3 each share corners with 3 Li, 1 B and 1 P (P–O–P 124°). Through their 4 O, P2 and P4 each share corners with 1 Li and 3 B. That count leaves out Cs.", "The formation energy is relative to bcc Cs, bcc Li, α-rhombohedral B, black P (measured enthalpies usually start from red P or else from white P, which lies higher) and O₂ molecules.", "The relaxed crystal is itself among the listed phases, one from the Materials Project, and the Materials Project or the COD lists a sample in its space group.", "No moments survive from a start with parallel spins.", "The band gap is indirect, from the zone-boundary point k = (0.5, 0, 0.5) to Γ. The least direct gap lies at Γ. Here k is in the reciprocal axes of the conventional cell."]}, "run_times": {"relaxation_and_ground_state": ["The learned potential PET-MAD, first guess at the structure, which DFT may not use (50 atoms): 43 s on 4 vCPUs (AMD EPYC).", "r²SCAN single point, 3 runs (50 atoms): from 19 s (18 k-points, spin-polarised) to 25 s (60 k-points) on 16 vCPUs (AMD EPYC), summing to 67 s.", "r²SCAN relaxation, 2 runs (50 atoms): 23 s (12 k-points, 7 steps) and 27 s (18 k-points, 9 steps) on 16 vCPUs (AMD EPYC).", "r²SCAN single point with band energies, 2 runs (50 atoms, 18 k-points): 22 s (bands at 29 k-points) and 54 s (bands at 95 k-points) on 16 vCPUs (AMD EPYC).", "Together these used 54 vCPU-minutes."]}}